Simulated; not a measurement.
{"formula": "CdZnTe2", "space_group": "I-42d", "property": "point defect", "of": {"defect": "Cd on Zn's site"}, "method": {"name": "r²SCAN+rVV10 supercell at one k-point, searched from several starting structures in PBEsol, corrected for its size, and set against HSE06's band edges", "program": "VASP 6.6.1, with our DFT code for the band edges and the permittivity, and pydefect 0.10.1 for the correction", "known_error": "This sort of defect wasn't checked systematically, but donors' levels deeper than 0.1 eV were 0.4 eV from measured ones on average, and anion vacancies' 0.6 eV; formation energies were 0.5 eV off for Schottky and Frenkel pairs, nearly all in halides, and a like calculation of neutral oxygen vacancies was 0.8 eV off."}, "notes": ["Charges from +2 to −2 were calculated, in a supercell of 48 atoms whose images lie 11.8 Å apart. There, at one mean-value k-point, away from Γ, VASP relaxed twelve defect structures with PBEsol, and then, with r²SCAN+rVV10, the best at each charge that the defect held. A relaxation stops, often at its first step in the second functional, once it is predicted to gain under 4 meV more in the first or 8 meV in the second, and that gain is counted. One that runs out of steps may have up to 50 meV left. The size correction (after Kumagai and Oba) uses a static permittivity of 10.4 to 10.6 by axis.", "An electron that might trap itself beside it wasn't sought. Only the nearest neighbours are listed, so longer bonds may be left out.", "The remaining notes are on the crystal's structure and ground state.", "Only estimates put some other structures of this formula higher, so one may still be lower. They rest partly on a stored DFT result in VASP's r²SCAN+rVV10, shifted by a fit to the scale of our DFT code's r²SCAN+rVV10, and partly on a structure that a learned potential relaxed, and DFT didn't.", "The gap in r²SCAN+rVV10 is typically 20 to 30% too narrow, by our tests.", "With spin–orbit coupling a gap in r²SCAN+rVV10 is usually too narrow, so it needn't be nearer the real one than the gap without."], "caution": "Some of these results are doubtful; see the notes after them.", "values": {"host_band_gap_eV": 1.88, "stable_charges": [0], "transition_levels": [], "formation_energy_with_fermi_level_at_valence_band_top_eV": {"0": 0.07}, "formation_energy_with_fermi_level_in_mid_gap_eV": 0.07, "growth_for_these_energies": {"favours_the_defect": "most", "chemical_potentials_from_elements_at_0_K_eV": {"Cd": 0.0, "Zn": -0.04}, "in_equilibrium_with": ["solid CdTe from the Materials Project"]}}, "structure": {"cell": {"a": 6.321, "c": 12.476}, "sites": [["Cd", "4a", 0, 0, 0], ["Zn", "4b", 0, 0, 0.5], ["Te", "8d", 0.2745, 0.25, 0.125]], "relaxed_in": "r²SCAN+rVV10", "starting_structure": "a calculated one from the Materials Project"}, "ground_state": {"method": "r²SCAN+rVV10", "program": "our DFT code", "energy_above_hull_meV_per_atom": 4, "magnetic_order": "none"}, "notes_on_the_results": {"notes": ["Aligned by the mean electrostatic potential, HSE06's valence-band top lies 0.24 eV below r²SCAN+rVV10's, and its conduction-band bottom 0.20 eV above r²SCAN+rVV10's, whose gap is 1.44 eV with the supercell's settings. These values leave out spin–orbit coupling, which narrows the ground state's gap by 0.26 eV. Unless it is said below, a deep level stays put while those edges move, so its depth changes by that edge's shift.", "The defect is neutral at every Fermi level, with no level in the gap.", "At a charge of 0, it has 4 Te at 2.79 Å, where Zn had 4 Te at 2.64 Å.", "These energies put the crystal 4 meV per atom above its competing phases of other formulas, which is within the functional's error, so it is taken as level with them, which narrows the chemical potentials' range or fixes them.", "With the Fermi level at the valence-band top, the formation energy is 1.41 eV at a charge of +2. By these runs that charge is never stable, and in a larger cell the defect may not keep it."]}, "run_times": {"this_property": ["Our DFT code, r²SCAN single point, 2 runs (8 atoms): 7 s (36 k-points) and 10 s (147 k-points) on 4 vCPUs (AMD EPYC).", "Our DFT code, r²SCAN single point with band energies, 3 runs (8 atoms): from 8 s (36 k-points, bands at 3 k-points) to 14 s (36 k-points, bands at 39 k-points) on 4 vCPUs, summing to 34 s.", "Our DFT code, HSE06 single point (8 atoms, 75 k-points): 38 s on 16 vCPUs (AMD EPYC).", "Our DFT code, r²SCAN DFPT Γ-point phonons, permittivity and Born charges with their ground state (8 atoms, 5×5×5 k-mesh, 7×7×7 k-mesh for the density and further k-points of its own for the field's response): 1.8 min on 16 vCPUs (AMD EPYC).", "pydefect, finite-size charge corrections, 12 runs: 2 to 3 s each on 4 vCPUs (Intel Xeon), summing to 25 s.", "Its runs, timed or not, include those on the perfect crystal, and any on an element, but not those behind its hull of competing phases."]}}